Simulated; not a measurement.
{"formula": "Sc5Fe2Au", "space_group": "I4/mcm", "property": "Bader charges", "method": {"name": "r²SCAN, with Bader's analysis of the density", "program": "our DFT code", "known_error": "In our tests on over 100 crystals, our DFT code's and VASP's mean charges of an element differed by 0.01 e in the median, and by about 0.3 e at most, in perchlorates, where our DFT code's match a calculation with all the electrons."}, "notes": ["Sites are numbered by element in the order of the structure's list, and are given only where an element's atoms differ by 0.05 e or more.", "A Bader charge is not an oxidation state: in a salt it's usually smaller, and in an alloy it also counts how the atoms share the space.", "Our own script averages the atoms' charges, and gives any maximum of the density on a bond between two like atoms of a non-metal or metalloid to those atoms.", "Electrons between the atoms, as in an electride, count as an atom's unless the density has a maximum there.", "The values leave out spin–orbit coupling.", "The remaining notes are on the crystal's structure and ground state.", "r²SCAN puts the magnetic metals Cr, Fe and Co too low in energy beside many of their compounds, so one that has been made can seem unstable, most of all where that element is among its competing phases.", "r²SCAN can give a metal moments that are too large, or that the real one lacks, and can choose the wrong order."], "values": {"mean_charges_e": {"Sc": 1.37, "Fe": -1.99, "Au": -2.89}, "charges_of_unlike_sites_e": {"Sc1": 1.3, "Sc2": 1.39}, "mean_basin_volumes_Å3": {"Sc": 13.2, "Fe": 26.5, "Au": 39.7}}, "structure": {"cell": {"a": 6.868, "c": 13.468}, "sites": [["Sc", "4c", 0, 0, 0], ["Sc", "16l", 0.1743, 0.6743, 0.1427], ["Fe", "8h", 0.3847, 0.8847, 0], ["Au", "4a", 0, 0, 0.25]], "relaxed_in": "r²SCAN", "starting_structure": "a guess, made by putting other elements into a known structure and scaling its cell"}, "ground_state": {"method": "r²SCAN", "program": "our DFT code", "energy_above_hull_meV_per_atom": 89, "magnetic_order": "ferromagnetic"}, "run_times": {"this_property": ["Our DFT code, r²SCAN single point with Bader charges (16 atoms, 288 k-points, spin-polarised): 62 s on 16 vCPUs (Intel Xeon)."]}}